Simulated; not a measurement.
{"property": "capture of carriers at a defect's level", "host": "rutile GeO₂", "formula": "GeO2", "space_group": "P4_2/mnm", "defect": "a vacancy of O", "symbol": "v_O", "level": "(+2/+1)", "series": ["Capture at the levels of v_O in rutile GeO₂", "Capture at the (+2/+1) level of v_O in rutile GeO₂, alone and with a neighbouring defect", "Capture at the (+2/+1) level of defects on a site of O in rutile GeO₂", "Capture at the (+2/+1) level of a vacancy on an anion's site, in several hosts"], "method": "Every value is calculated by DFT, and not measured, in our plane-wave PAW DFT code. Each is under its method's name: the screened hybrid HSE06; DD-r²SCAN, which is r²SCAN with a share of 1/ε∞ = 0.249 of unscreened exact exchange; the middle-range hybrid HISS; or plain r²SCAN, whose gap is too narrow. The cell has 144 sites, on r²SCAN's lattice, with one mean-value k-point and smooth cutoffs centred on 510 eV (HSE06 and HISS) and 540 eV (DD-r²SCAN and r²SCAN). Each charge's start came from a search of many sites, shapes and spins in r²SCAN and HSE06, on an earlier build. HSE06 relaxed those starts. To find two states that a downhill path joins, one charge's structure is then given the other charge and relaxed. Each method relaxed both states at those spins, and followed each along the line through the minima, with closed shells kept unpolarised. Lower electronic states were searched for at both minima's structures, and not at the other points. The points take a looser SCF tolerance than the default, which moved a test's energy by under 0.2 meV. Where the carrier leaves its orbital on the defect, the difference of the two curves is extended as a straight line. Levels have Kumagai and Oba's correction (Phys. Rev. B 89, 195205), and count from that method's own band edges. The ions beyond the cell are added, as a second vibration that a point charge displaces, to the relaxation energies, Huang–Rhys factors, light, barriers and cross-sections. Cross-sections follow Alkauskas, Yan and Van de Walle (Phys. Rev. B 90, 075202), on each method's anharmonic curves. All take HSE06's electron–phonon coupling with the bands within 26 meV of the edge, uncorrected for the cell's charge, and a point charge's Sommerfeld factor at HSE06's harmonic mean mass. That analysis is by our own code. There is no spin–orbit coupling, dispersion term, vibrational entropy or narrowing of the gap by vibrations.", "lab_check": {"result": "This kind missed most of the marks that were set before it was compared with measurements. Only its levels passed. The figures are HSE06's, mostly for Si, Ge and GaN, and no gate oxide or silicon nitride was checked.", "levels": "Passed in HSE06 and DD-r²SCAN, and missed in the other two. 55 of 57 were found, and missed by 0.13 eV on average (10% of the gap), and by up to 0.67. DD-r²SCAN's missed by 0.13, HISS's by 0.18 and r²SCAN's by 0.28. Differences within a host missed by 0.14 eV, which is 90% of their mean size, though those over 0.2 eV had the right sign in 93% of pairs. The only three in oxides (Ga₂O₃ and ZnO) were all about 0.4 eV too shallow (34 to 71% of their depth). HSE06's gaps of GaN and AlN are 8% too narrow, and the other hybrids' 5 to 16% too wide. Oxides' gaps may be further off.", "relaxation_energies": "Missed. 20 were too large by 0.17 eV on average (53% of the measured mean), as an offset and not a factor, and the other hybrids' were larger still. In GaN about 0.07 eV of that comes from how the measured ones are defined. Changes within a host were good to 28%, and those over 0.1 eV had the right sign in 96% of pairs. Ten phonon energies were 37% too low, largely as they leave out the ions beyond the cell.", "light": "Missed. All 16 energies were too low, by 0.45 eV on average (17%; DD-r²SCAN's missed by 12% and HISS's by 11%) and by up to 1.3 in ZnO, though changes over 0.2 eV within a host all had the right sign. Ten widths in GaN were within 11% on average, but their order was unreliable.", "cross_sections": "Missed badly. 30 of 44 got a value. The 16 that release under three times their relaxation energy were off by a median factor of 10, and by up to 10⁵. The other 14 were off by a median factor of about 6,000, and by up to 10¹⁰ or more, nearly all too low, as were all 7 at attractive centres.", "barriers": "Missed. The cross-sections' own had a value for only 11, which missed by 0.02 eV on average, or as much as their size. Of the 16 classical barriers on the curves, 8 were under 0.1 eV, and the rest were 0.12 to 2.3 eV. So a high barrier or a small cross-section here doesn't show that the real capture is slow."}, "known_error": "A random sample, of 69 levels of 25 defects, was repeated in HSE06 in a cell about twice as large, at one k-point. In gaps over 2 eV the levels moved by 0.3% of the gap on average, the relaxation energies by 1.5% of their mean and the barriers by 5% of theirs. In narrower gaps those were 1.3%, 7% and 27%, the last mostly in a few cases. Cross-sections typically moved under twofold, but at worst by over 10⁵ (in Ge). By the later, fuller set of those repeats, about one in nine distances between the minima, and one in seven Huang–Rhys factors, moved by 10% or more. Searching 26 crossings in all coordinates changed their barriers by about 20% of their mean, and lowered 5 by over 0.1 eV. In a small cell, VASP's HSE06 repeated 172 sums of the two relaxation energies to 0.3% of their mean in the wider gaps, and to 0.5% in the narrower. In one more it ended in another electronic state, and was 55% higher. A barrier that rests on an extended curve is rough. Searching 61 defects again, with three times the random moves, found a lower state at 7 of their 183 stable charges (4%).", "definitions": "Q is the mass-weighted distance along the straight line from the higher charge's minimum (x = 0) to the lower's (x = 1). A charge's relaxation energy is its energy at the other's structure above its own minimum. Its phonon energy is from the cell's curvature along Q about that minimum, and its Huang–Rhys factor counts the phonons in its relaxation. A barrier on the curves is the least classical energy at which the two states meet, with the carrier at its band's edge. Tunnelling or a crossing off the line can make a real activation energy far lower, and a repulsive centre's field adds to it. Marcus's is (released − λ)²/4λ, for the mean relaxation energy λ, where the two are within twofold. A capture is inverted if it releases more than the final charge's relaxation energy. Light's energies are vertical ones, between the level and that band's edge. They're given where they lie in the gap and both charges keep the carrier on the defect, and don't show that it glows. A width is at half height, for a Gaussian. It takes one vibration along the line for all those in the cell, and so is narrower than they would give wherever soft and stiff ones both take part. A cross-section is for direct capture by many phonons alone, into one final structure, and is the coefficient over √(3kT/m), with the density-of-states mass. It leaves out capture through excited or hydrogen-like states, other vibrations, Auger capture and light, so a real one can be far larger. The carrier is taken to be in its band, though many oxides trap holes by themselves. A host's atom between the sites, with an empty site beside it, has sometimes just swung aside by about 1 Å, with its bonds whole. A small v is a vacancy.", "band_gap_eV": {"HSE06": 3.77, "DD-r²SCAN": 5.0, "HISS": 5.04, "r²SCAN": 2.5}, "level_above_valence_band_eV": {"HSE06": 2.77, "DD-r²SCAN": 3.41, "HISS": 3.63, "r²SCAN": 1.71}, "distance_between_the_minima_u½Å": {"HSE06": 2.31, "DD-r²SCAN": 2.35, "HISS": 2.41, "r²SCAN": 2.26}, "longest_move_of_an_atom_Å": {"HSE06": 0.21, "DD-r²SCAN": 0.24, "HISS": 0.26, "r²SCAN": 0.18}, "part_of_each_relaxation_energy_from_ions_beyond_the_cell_eV": 0.32, "states": [{"charge": 2, "net_spin_μB": 0, "structure_in_HSE06": "A 3-fold site of O is empty.", "relaxation_energy_eV": {"HSE06": 1.38, "DD-r²SCAN": 1.49, "HISS": 1.57, "r²SCAN": 1.26}, "phonon_energy_meV": {"HSE06": 40, "DD-r²SCAN": 41, "HISS": 41, "r²SCAN": 39}, "Huang_Rhys_factor": {"HSE06": 30.0, "DD-r²SCAN": 32.0, "HISS": 34.0, "r²SCAN": 28.0}}, {"charge": 1, "net_spin_μB": 1, "structure_in_HSE06": "A 3-fold site of O is empty.", "relaxation_is_a_rough_one_from_an_extended_curve_in": "HSE06, DD-r²SCAN, HISS and r²SCAN", "relaxation_energy_eV": {"HSE06": 1.12, "DD-r²SCAN": 1.31, "HISS": 1.39, "r²SCAN": 1.12}, "phonon_energy_meV": {"HSE06": 41, "DD-r²SCAN": 45, "HISS": 46, "r²SCAN": 39}, "Huang_Rhys_factor": {"HSE06": 23.0, "DD-r²SCAN": 26.0, "HISS": 27.0, "r²SCAN": 24.0}}], "electron_capture": {"reaction": "v_O(+2) + e⁻ → v_O(+1)", "centre": "attractive", "energy_released_eV": {"HSE06": 1.01, "DD-r²SCAN": 1.59, "HISS": 1.41, "r²SCAN": 0.8}, "barrier_rests_on_an_extended_curve_in": "HSE06, DD-r²SCAN, HISS and r²SCAN", "barrier_on_the_curves_eV": {"HSE06": 0.0, "DD-r²SCAN": 0.02, "HISS": 0.0, "r²SCAN": 0.02}, "Marcus's_barrier_eV": {"HSE06": 0.01, "DD-r²SCAN": 0.01, "HISS": 0.0, "r²SCAN": 0.03}, "absorbed_light_that_frees_the_carrier_eV": {"HSE06": 2.39, "DD-r²SCAN": 3.07, "HISS": 2.98, "r²SCAN": 2.06}, "doubts_on_the_cross_section": "A value over 1.6e-13 cm² passes what s-wave scattering allows at 300 K, so it only shows that the capture is very fast.", "direct_multiphonon_cross_section_at_300_K_cm²": {"HSE06": 6.4e-12, "DD-r²SCAN": 4.9e-12, "HISS": 7.1e-12, "r²SCAN": 2.8e-12}, "its_range_among_the_hybrids_in_decades": 0.2, "in_HSE06": {"coupling_eV_per_u½Å": 0.35, "coupling_taken_at": "v_O(+1)", "Sommerfeld_factor_at_300_K": 13.0, "coefficient_at_300_K_cm³_per_s": 0.00014, "cross_section_cm²": {"150 K": 1.4e-11, "450 K": 3.8e-12}, "its_activation_energy_near_300_K_eV": -0.03}}, "hole_capture": {"reaction": "v_O(+1) + h⁺ → v_O(+2)", "centre": "repulsive", "energy_released_eV": {"HSE06": 2.77, "DD-r²SCAN": 3.41, "HISS": 3.63, "r²SCAN": 1.71}, "barrier_on_the_curves_eV": {"r²SCAN": 0.04}, "Marcus's_barrier_eV": {"HSE06": 0.46, "DD-r²SCAN": 0.73, "HISS": 0.78, "r²SCAN": 0.06}, "emitted_light_eV": {"HSE06": 1.39, "DD-r²SCAN": 1.93, "HISS": 2.06, "r²SCAN": 0.45}, "its_width_at_0_K_eV": {"HSE06": 0.64, "DD-r²SCAN": 0.66, "HISS": 0.68}, "doubts_on_the_cross_section": "The coupling along the line is very weak, as it is where symmetry forbids it, so other vibrations, or a band just past the edge, may carry the capture. In r²SCAN the curves cross close to the minimum at which the coupling was taken, where a coupling that is linear in the move vanishes, so the cross-section may be off tenfold or more, mostly by being too small.", "direct_multiphonon_cross_section_at_300_K_cm²": {"HSE06": "under 1e-24", "DD-r²SCAN": "under 1e-24", "HISS": "under 1e-24", "r²SCAN": 1.1e-23}, "in_HSE06": {"coupling_eV_per_u½Å": 0.0003, "coupling_taken_at": "v_O(+1)", "Sommerfeld_factor_at_300_K": 0.0022}}, "agreement_between_methods": {"the_level_lies": {"in the gap's upper half": "HSE06, DD-r²SCAN, HISS and r²SCAN"}, "the_lower_barrier_on_the_curves_is": {"the electron's": "HSE06, DD-r²SCAN and HISS", "neither, within 0.05 eV or both too high": "r²SCAN"}, "the_electron's_capture_is": {"not inverted": "HSE06 and r²SCAN", "inverted": "DD-r²SCAN and HISS"}, "the_hole's_capture_is": {"inverted": "HSE06, DD-r²SCAN, HISS and r²SCAN"}, "range_of_λ_among_the_hybrids_as_percent_of_its_mean": 17}, "atoms_in_HSE06": {"orbital_that_takes_the_carrier": "By Löwdin's projections at x = 0.5 and one k-point, which can make like atoms differ, it has 18% on Ge2 (mostly p), 18% on Ge1 (mostly p), 8% on O1 (mostly p) and 7% on Ge3 (mostly p), and 7% on the half of the atoms that is furthest from the defect.", "bonds_and_near_distances_that_change_most_Å_from_+2_to_+1": ["Ge4–O1 2.193 → 1.946", "Ge2–Ge1 3.200 → 2.970", "Ge2–Ge3 3.876 → 3.701", "Ge3–Ge1 3.876 → 3.704", "Ge2–O3 1.762 → 1.822", "Ge2–O1 1.805 → 1.864", "O2–Ge1 1.762 → 1.821", "Ge1–O1 1.805 → 1.863", "Ge4–O4 1.833 → 1.874"], "shortest_distances_between_a_vacancy's_neighbours_Å": ["Ge–Ge 3.20 → 2.97 (2.87 in the perfect crystal)", "Ge–Ge 3.88 → 3.70 (3.43 in the perfect crystal)", "Ge–Ge 3.88 → 3.70 (3.43 in the perfect crystal)"], "columns": "atom | place at x = 0, in Å from the defect's middle | move to x = 1, in Å | moments at x = 0 and 1, in μB | Bader charges likewise", "nearest_atoms": ["Ge1 | -0.97 -0.97 1.60 | 0.06 0.06 -0.11 | 0.00 0.21 | 2.58 2.31", "Ge2 | -0.97 -0.97 -1.60 | 0.06 0.06 0.12 | 0.00 0.22 | 2.58 2.31", "Ge3 | 1.53 1.53 0.00 | -0.04 -0.04 0.00 | 0.00 0.07 | 2.57 2.53", "O1 | -1.56 -1.56 0.00 | -0.14 -0.15 0.00 | 0.00 0.10 | -1.28 -1.29", "O2 | -1.75 -1.75 2.97 | 0.03 0.03 -0.07 | 0.00 0.00 | -1.31 -1.32", "O3 | -1.75 -1.75 -2.97 | 0.03 0.03 0.07 | 0.00 0.00 | -1.31 -1.32", "Ge4 | -3.11 -3.11 0.00 | 0.03 0.03 0.00 | 0.00 0.02 | 2.61 2.62", "O4 | -4.40 -4.40 0.00 | 0.00 0.00 0.00 | 0.00 0.00 | -1.32 -1.32"]}, "curves_in_HSE06": {"columns": "x | Q in u½Å | the cell's energy in eV above its own minimum, of v_O(+2) | of v_O(+1). Brackets mark a point that the curve leaves out, as one charge's electrons are changing their state there or before it, and a dash one that wasn't obtained.", "points": ["-1.65 | -3.80 | 2.597 | –", "-1.20 | -2.77 | 1.396 | (2.488)", "-0.78 | -1.80 | 0.594 | (1.660)", "-0.37 | -0.85 | 0.136 | (1.115)", "0.00 | 0.00 | 0.000 | (0.735)", "0.25 | 0.58 | 0.064 | 0.475", "0.50 | 1.15 | 0.258 | 0.235", "0.75 | 1.73 | 0.588 | 0.064", "1.00 | 2.31 | 1.056 | 0.000", "1.38 | 3.18 | 2.037 | 0.168", "1.70 | 3.94 | 3.151 | 0.622", "2.03 | 4.70 | 4.520 | 1.422", "2.36 | 5.46 | (6.043) | 2.628"]}, "host_crystal": {"primitive_cell_Å": ["0.0000 0.0000 2.8701", "4.4116 0.0000 0.0000", "0.0000 4.4116 0.0000"], "supercell_matrix": [[3, 0, 2], [-3, 2, 0], [-3, 0, 2]], "nearest_image_Å": 12.3, "means_over_directions_in_r²SCAN": {"optical_permittivity": 4.02, "static_permittivity": 13.1, "mean_longitudinal_optical_phonon_meV": 91}, "masses_of_one_band_and_valley_in_HSE06": {"electron": {"density_of_states": 0.27, "harmonic_mean": 0.27}, "hole": {"density_of_states": 1.3, "harmonic_mean": 1.3}}}, "notes_on_the_results": {"notes_with_values_in_HSE06_unless_they_name_another_method": ["v_O(+1) is never the lowest charge (a negative U), by at least 0.12 eV: +2 and 0 are equal at 2.65 eV from the valence band's edge."]}, "run_times": ["HSE06 relaxation and search for lower electronic states in our DFT code, 3 runs (143 atoms): 17 to 22 s each on one H100.", "HSE06 in our DFT code: both charges' relaxations, the points of both curves, and the searches for lower electronic states (143 atoms): 130 s on one H100.", "HSE06 relaxation of the perfect supercell, and band edges in the primitive cell, in our DFT code (144 atoms): 15 s on one H100.", "HSE06 electron–phonon couplings with the band edges in our DFT code (143 atoms): 105 s on one H100.", "DD-r²SCAN in our DFT code: both charges' relaxations, the points of both curves, and the searches for lower electronic states (143 atoms): 149 s on one H100.", "DD-r²SCAN relaxation of the perfect supercell, and band edges in the primitive cell, in our DFT code (144 atoms): 16 s on one H100.", "HISS in our DFT code: both charges' relaxations, the points of both curves, and the searches for lower electronic states (143 atoms): 157 s on one H100.", "HISS relaxation of the perfect supercell, and band edges in the primitive cell, in our DFT code (144 atoms): 26 s on one H100.", "r²SCAN in our DFT code: both charges' relaxations, the points of both curves, and the searches for lower electronic states (143 atoms): 605 s on 32 vCPUs (AMD EPYC 9755).", "r²SCAN relaxation of the perfect supercell, and band edges in the primitive cell, in our DFT code (144 atoms): 33 s on 32 vCPUs (Intel Xeon)."]}